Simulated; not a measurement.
{"formula": "Ta4GaC2S", "space_group": "P-6m2", "property": "plasma frequency and Fermi velocity", "method": {"name": "r²SCAN", "program": "The DFT code and BoltzTraP2 26.3.1", "known_error": "In our tests on 28 metals, its plasma frequencies missed the measured ones by 13% in the median and were mostly too high, most of all in the magnets Fe and FeSn, at 1.7 and 2.6 times the measured."}, "notes": ["BoltzTraP2 interpolated the bands from 176 irreducible k-points. The sums over the Fermi surface are at 300 K, without spin–orbit coupling. The plasma frequency is Drude's, unscreened. All electrons are taken to have one mean free path λ, which isn't calculated. Correlations that make electrons heavier are left out."], "structure": {"cell": {"a": 3.211, "c": 12.442}, "sites": [["Ta", "2g", 0, 0, 0.3552], ["Ta", "2h", "1/3", "2/3", 0.1698], ["Ga", "1a", 0, 0, 0], ["C", "2i", "2/3", "1/3", 0.2615], ["S", "1d", "1/3", "2/3", 0.5]], "relaxed_in": "r²SCAN", "starting_structure": "a calculated one from the Open Quantum Materials Database"}, "values": {"plasma_frequency_eV": 4.92, "rms_fermi_velocity_1e5_m_per_s": 6.58, "resistivity_times_mean_free_path_1e-16_ohm_m2": 14.2, "lowest_plasma_frequency_eV": 2.17, "highest_plasma_frequency_eV": 5.82, "resistivity_times_mean_free_path_along_best_axis_1e-16_ohm_m2": 10.3, "resistivity_times_mean_free_path_along_worst_axis_1e-16_ohm_m2": 58.6}, "ground_state": {"method": "r²SCAN", "program": "dft", "energy_above_hull_meV_per_atom": 77, "magnetic_order": "none"}, "notes_on_the_results": {"notes": ["The plasma frequency is 5.82 eV in the ab plane and 2.17 along c, with a root mean square of 4.92. On their own k-mesh, these sums have 0.30 states per eV and atom at the Fermi level.", "The resistivity times λ is 10.3 × 10⁻¹⁶ Ω m² in the ab plane and 58.6 along c, with a harmonic mean of 14.2."]}, "run_times": {"this_property": ["r²SCAN single point with band energies, 2 runs (8 atoms, 576 k-points): 18 s (bands at 176 k-points) and 19 s (bands at 81 k-points) on 4 vCPUs (AMD EPYC).", "r²SCAN single point with band energies (8 atoms, 576 k-points, bands at 320 k-points): 14 s on 16 vCPUs (AMD EPYC).", "BoltzTraP2, band interpolation and Boltzmann transport, 2 runs (8 atoms, 5 bands): 9 s (81 irreducible k-points) and 9 s (176 irreducible k-points) on 4 vCPUs (Intel Xeon).", "Together these used 7.4 vCPU-minutes."]}}